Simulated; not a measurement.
{"property": "energy of a planar fault", "host": "Ge", "host_structure": "hexagonal-diamond", "fault": "extrinsic stacking fault on (0 0 0 1)", "series": ["The extrinsic stacking fault on (0 0 0 1) in hexagonal-diamond crystals", "Planar faults in hexagonal-diamond Ge"], "definition": "The energy is the excess over the perfect crystal, for each unit of the fault's area. A negative energy means that the faulted crystal lies below the perfect one.", "method": "r²SCAN, with plane waves and PAW, in a periodic cell of 34 atoms with no vacuum, and one fault in its 56 Å. The stacking defines the structure, so none was searched for. The atoms and the cell relaxed along the normal, keeping the threefold symmetry. The plane waves faded out smoothly about a cutoff of 360 eV, with Gaussian smearing of 0.01 eV, and energies are taken to zero width. It was relaxed on 7×7×1 k-points, and its energy is on 12×12×1. The DFT code's search for lower electronic states ran on each final structure, and included magnetic ones. HSE06, PBEsol and LDA repeated it as single points on r²SCAN's structures, at 300, 300 and 300 eV. The structures were scaled by 1.000 for PBEsol and 0.990 for LDA, which brings the pure host to that functional's own volume. HSE06 took the coarser mesh, and its energies add r²SCAN's change from that to the finer one. TASK gave band edges alone. There is no spin–orbit coupling, and no vibration or temperature. Neighbours are listed out to 2.99 Å, or to 1.22 times the nearest one's distance if that is more.", "known_errors": "Against measured intrinsic, I2 and single Shockley faults in 20 semiconductors, the median error was 10% (6 mJ/m²) in r²SCAN, 11% in HSE06, 18% in PBEsol and 29% in LDA. r²SCAN missed by a factor of 1.7 to 4.6 in ZnO, where it was low, and in GaN, InN, BeO, ZnS and ZnSe, where it was high. Other stackings' energies weren't checked. Cells half as long again moved 14 faults' energies by 1.2 mJ/m² (0.5%) on average, and at most by 9 (2.5%).", "fault_energy_mJ_per_m2": {"r2SCAN": -125, "HSE06": -112, "PBEsol": -114, "LDA": -118}, "agreement": "The methods agree on the sign. They span 13, or 11% of their mean size.", "band_edges": {"about": "These are one-electron levels of the repeated cell, with no exciton. Each shift is from the perfect crystal's edge, aligned by the atoms' potentials midway between faults, and a narrowing over the gap means that the bands overlap. r²SCAN looked for the edges at the crystal's valleys and along lines of the plane's zone, and the other functionals took its best k-points, which are in the cell's first two reciprocal vectors. A share is a level's within 9 Å of a fault's middle, where 35% of the atoms lie. A level that the fault binds weakly or repels depends on the faults' spacing. A shift away from the gap comes from the repetition, and a lone fault has none. Against 12 measured falls of an exciton's energy at stacking faults, HSE06's narrowing had a median error of 23% (0.03 eV). It was within 15% for six of seven faults in 4H-SiC and 78% too large for the (4,1) fault, and 31 to 52% too small in GaN, ZnO and GaAs. Other boundaries' levels weren't checked. Cells half as long again moved five narrowings by 0.02 eV (14%) on average, and more than doubled 3C-SiC's, which is polar.", "HSE06": {"perfect_gap_eV": 0.397, "narrowing_eV": -0.029, "last_filled_level": {"shift_eV": -0.02, "share_near_a_fault": 0.13, "k_in_the_plane": [0.0, 0.0]}, "first_empty_level": {"shift_eV": 0.009, "share_near_a_fault": 0.07, "k_in_the_plane": [0.0, 0.0]}}, "r2SCAN": {"perfect_gap_eV": 0.097, "narrowing_eV": -0.028, "last_filled_level": {"shift_eV": -0.02, "share_near_a_fault": 0.14, "k_in_the_plane": [0.0, 0.0]}, "first_empty_level": {"shift_eV": 0.008, "share_near_a_fault": 0.07, "k_in_the_plane": [0.0, 0.0]}}, "TASK": {"perfect_gap_eV": 0.494, "narrowing_eV": -0.029, "last_filled_level": {"shift_eV": -0.021, "share_near_a_fault": 0.15, "k_in_the_plane": [0.0, 0.0]}, "first_empty_level": {"shift_eV": 0.008, "share_near_a_fault": 0.07, "k_in_the_plane": [0.0, 0.0]}}, "agreement_on_the_narrowing": "The methods agree on the sign. They span 0.001, or 3% of their mean size."}, "at_the_fault_r2SCAN": {"energy_for_each_cell_of_the_plane_meV": -107.8, "area_of_that_cell_ang2": 13.83, "on_the_coarser_mesh_mJ_per_m2": -122, "expansion_along_the_normal_ang": -0.072, "before_relaxing_mJ_per_m2": -120, "layers_by_cubic_or_hexagonal_stacking": "hhhhhhhccchhhhhhh", "nearest_inequivalent_atoms": [{"element": "Ge", "height_ang": -5.33, "stacking": "hexagonal", "neighbours_ang": "3 Ge at 2.451, 1 Ge at 2.474", "bader_charge_e": 0.0}, {"element": "Ge", "height_ang": -4.51, "stacking": "cubic", "neighbours_ang": "4 Ge at 2.452", "bader_charge_e": 0.0}, {"element": "Ge", "height_ang": -2.05, "stacking": "cubic", "neighbours_ang": "3 Ge at 2.450, 1 Ge at 2.455", "bader_charge_e": 0.0}, {"element": "Ge", "height_ang": -1.23, "stacking": "cubic", "neighbours_ang": "3 Ge at 2.450, 1 Ge at 2.457", "bader_charge_e": 0.0}]}, "perfect_crystal_r2SCAN": {"space_group": "P6_3/mmc (194)", "unstrained_cell_to_which_the_indices_refer": {"a_ang": 3.997, "b_ang": 3.997, "c_ang": 6.604, "alpha": 90.0, "beta": 90.0, "gamma": 120.0}, "bulk_modulus_at_fixed_shape_and_sites_GPa": 72, "unstrained_gap_eV": 0.1, "atoms": [{"element": "Ge", "neighbours_ang": "3 Ge at 2.453, 1 Ge at 2.470", "bader_charge_e": 0.0}]}, "structure_r2SCAN": {"space_group": "P-3m1 (164)", "cell_ang": [[3.997, 0.0, 0.0], [1.998, 3.461, 0.0], [0.0, 0.0, 56.066]], "atoms_ang": ["Ge 0.000 0.000 0.035", "Ge 0.000 0.000 2.506", "Ge 1.998 1.154 3.337", "Ge 1.998 1.154 5.808", "Ge 0.000 0.000 6.639", "Ge 0.000 0.000 9.110", "Ge 1.998 1.154 9.941", "Ge 1.998 1.154 12.412", "Ge 0.000 0.000 13.243", "Ge 0.000 0.000 15.714", "Ge 1.998 1.154 16.545", "Ge 1.998 1.154 19.015", "Ge 0.000 0.000 19.846", "Ge 0.000 0.000 22.320", "Ge 1.998 1.154 23.147", "Ge 1.998 1.154 25.602", "Ge 3.997 2.307 26.425", "Ge 3.997 2.307 28.882", "Ge 0.000 0.000 29.705", "Ge 0.000 0.000 32.160", "Ge 1.998 1.154 32.987", "Ge 1.998 1.154 35.460", "Ge 0.000 0.000 36.291", "Ge 0.000 0.000 38.762", "Ge 1.998 1.154 39.593", "Ge 1.998 1.154 42.063", "Ge 0.000 0.000 42.894", "Ge 0.000 0.000 45.365", "Ge 1.998 1.154 46.196", "Ge 1.998 1.154 48.667", "Ge 0.000 0.000 49.498", "Ge 0.000 0.000 51.969", "Ge 1.998 1.154 52.800", "Ge 1.998 1.154 55.271"]}, "run_times": ["r²SCAN relaxation of the perfect crystal, in the DFT code (4 atoms): 14 s on 8 vCPUs (AMD EPYC).", "r²SCAN relaxation of a fault, with single points of it and of the perfect crystal, in the DFT code (34 atoms): 172 s on 16 vCPUs (Intel Xeon 6975P-C).", "HSE06 single points on r²SCAN's structures, in the DFT code (34 atoms): 592 s on 16 vCPUs (Intel Xeon 6975P-C).", "PBEsol search for the perfect crystal's volume, in the DFT code (4 atoms): 8 s on 8 vCPUs (Intel Xeon).", "PBEsol single points on r²SCAN's structures, in the DFT code (34 atoms): 54 s on 16 vCPUs (AMD EPYC 9755).", "LDA search for the perfect crystal's volume, in the DFT code (4 atoms): 8 s on 8 vCPUs (Intel Xeon).", "LDA single points on r²SCAN's structures, in the DFT code (34 atoms): 56 s on 16 vCPUs (Intel Xeon 6975P-C).", "TASK single points on r²SCAN's structures, in the DFT code (32 atoms): 343 s on 16 vCPUs (Intel Xeon Platinum 8375C)."]}